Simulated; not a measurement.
{"formula": "BaScHO2", "space_group": "P3_221", "property": "spin–orbit splittings at the band edges", "method": {"name": "r²SCAN with spin–orbit coupling", "program": "dft", "known_error": "In our tests on 11 semiconductors with no atom heavier than tellurium, r²SCAN's split-off energies were typically 5% under the measured ones (in Carrier and Wei, arXiv:cond-mat/0403409), while its gaps are usually too narrow, and its spin splittings have had only one test against measurement (Sakano et al., arXiv:1205.3005)."}, "notes": ["The bands, and so the gap, were made self-consistent with spin–orbit coupling, with no atom moved.", "The remaining notes are on the crystal's structure and ground state.", "The gap in r²SCAN is typically 20 to 30% too narrow, by our tests."], "values": {"r²SCAN_gap_without_the_coupling_eV": 4.32, "r²SCAN_gap_with_the_coupling_eV": 4.32, "valence_top_at": "H", "conduction_bottom_at": "L", "valence_spin_splitting_meV": 0, "conduction_spin_splitting_meV": 0, "conduction_spin_splitting_coefficient_α_eV_Å": "under 0.05"}, "structure": {"cell": {"a": 5.896, "c": 7.174}, "sites": [["Ba", "3a", 0.3383, 0, "2/3"], ["Sc", "3b", 0.3628, 0, "1/6"], ["O", "6c", 0.1479, 0.6557, 0.0181], ["H", "3a", 0.8569, 0, "2/3"]], "relaxed_in": "r²SCAN", "starting_structure": "a calculated one from the Open Quantum Materials Database"}, "ground_state": {"method": "r²SCAN", "program": "dft", "energy_above_hull_meV_per_atom": 0, "magnetic_order": "none"}, "notes_on_the_results": {"notes": ["Without the coupling, the conduction edge at L has three levels within 268 meV. With it, the second pair of levels there lies 143 meV higher than the first, and the third 268 meV higher. The closest fit to one threefold level has a split-off energy of under 1 meV. That doesn't count as a value, since unrelated levels can fit so small an energy by chance.", "Without the coupling, the valence edge isn't a threefold level that lies clear of the other bands, so it gets no split-off energy.", "Spins at the valence edge: the band's two branches lie within 1 meV of each other. The edge is a valley away from the k-points at which time reversal makes them meet, so it has no linear coefficient.", "Spins at the conduction edge: the band's two branches lie within 1 meV of each other. Near L they have no splitting that is linear in k, or one with a coefficient under 0.05 eV Å. The fit gives about 0.024, which is too small to be resolved here."]}, "run_times": {"this_property": ["r²SCAN+SOC single point with band energies (15 atoms, 4×4×4 k-mesh, with a search for the band edges over many further k-points): 24 s on 16 vCPUs (AMD EPYC)."]}}